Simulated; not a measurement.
{"material": "amorphous Si₆₅La₃₀Al₅ oxynitride with 19% N", "nominal_atomic_percent": {"Al": 1.88, "La": 11.25, "N": 11.88, "O": 50.62, "Si": 24.38}, "how_its_cells_were_made": "The learned potential PET-MAD-S 1.6 cooled 6 melts of about 100 atoms (starting temperature 3700 to 4100 K) at 82 to 90 K/ps, with its pressure corrected to DFT's, to 45% of their starting temperature, and then to 300 K in a few ps. VASP, in r²SCAN+rVV10 without spin, then relaxed each glass's atoms and volume at 0 K. Springs kept the hot anions from pairing. So fast a quench leaves more disorder than a real glass has, and the composition may really crystallise or unmix.", "cell": "Number 5 of 6. One cell's values scatter about the glass's.", "atoms_in_the_cell": {"Al": 1, "La": 11, "N": 12, "O": 50, "Si": 25}, "structure": {"method": "A learned potential's quench, last relaxed in r²SCAN+rVV10 by our DFT code.", "cubic_cell_side_angstrom": 11.142, "positions_angstrom": {"Al": [[3.95, 0.69, 3.19]], "La": [[1.6, 2.64, 10.37], [3.18, 1.88, 7.2], [10.32, 5.68, 7.15], [9.4, 4.1, 3.87], [5.34, 9.16, 0.69], [2.47, 8.33, 7.11], [6.0, 5.0, 6.94], [1.75, 8.0, 10.72], [7.83, 11.13, 9.72], [4.19, 5.26, 0.19], [3.34, 7.5, 3.39]], "N": [[8.03, 5.07, 0.09], [0.97, 6.46, 2.54], [7.57, 1.38, 5.5], [3.16, 1.0, 9.79], [5.46, 0.14, 10.25], [4.24, 10.83, 7.53], [8.12, 5.84, 2.82], [0.61, 9.16, 8.4], [7.72, 8.04, 4.54], [9.18, 1.02, 3.3], [4.79, 0.71, 4.93], [0.87, 9.93, 0.93]], "O": [[1.6, 5.51, 0.03], [1.38, 6.11, 7.69], [5.84, 5.88, 4.3], [9.65, 7.59, 9.08], [9.28, 3.53, 6.14], [7.69, 0.59, 0.85], [1.66, 3.79, 1.81], [10.32, 0.96, 0.91], [8.85, 1.9, 8.01], [1.57, 7.48, 4.98], [10.94, 3.67, 8.48], [7.26, 8.77, 10.48], [0.54, 11.01, 3.59], [9.97, 10.7, 7.85], [7.02, 10.56, 3.53], [1.67, 1.25, 1.65], [4.05, 2.89, 0.14], [8.17, 9.15, 8.14], [7.24, 6.64, 8.93], [10.51, 4.61, 1.14], [10.3, 1.25, 5.63], [0.32, 2.47, 3.62], [9.65, 9.96, 10.58], [1.29, 0.7, 7.45], [4.56, 0.72, 1.51], [5.51, 2.73, 6.72], [9.07, 10.2, 5.08], [3.86, 5.7, 6.92], [9.42, 2.88, 10.4], [5.88, 4.59, 9.44], [3.53, 9.35, 5.37], [6.1, 6.73, 0.85], [8.4, 4.45, 8.62], [3.49, 7.69, 1.04], [10.84, 5.61, 4.85], [8.71, 2.93, 1.69], [9.89, 8.17, 6.51], [5.42, 8.63, 3.15], [5.77, 3.24, 4.23], [10.34, 8.06, 3.97], [8.02, 5.62, 5.57], [3.83, 5.07, 2.97], [2.73, 3.87, 8.57], [0.35, 0.48, 9.86], [2.98, 2.15, 3.64], [2.92, 10.37, 2.85], [3.59, 9.32, 9.74], [3.33, 6.43, 9.36], [6.03, 9.57, 5.74], [6.1, 4.43, 1.94]], "Si": [[8.99, 1.97, 6.35], [10.86, 10.78, 0.05], [0.9, 5.23, 1.45], [1.49, 10.79, 2.21], [2.8, 5.45, 8.17], [9.97, 9.0, 8.02], [0.4, 10.88, 8.35], [9.2, 3.92, 0.5], [5.29, 4.57, 3.36], [8.15, 0.19, 4.37], [6.48, 9.16, 4.23], [0.36, 6.89, 4.05], [8.04, 8.02, 9.31], [8.88, 1.25, 1.62], [7.33, 5.18, 9.69], [4.4, 1.29, 11.09], [9.47, 3.2, 8.81], [1.73, 2.48, 2.73], [7.13, 5.67, 1.47], [10.71, 1.05, 4.06], [9.27, 8.6, 5.03], [4.11, 10.79, 9.23], [4.63, 10.41, 5.94], [5.9, 1.97, 5.33], [7.45, 6.4, 4.26]]}}, "density": {"method": "The volume that VASP's r²SCAN+rVV10 gave after the learned potential's quench.", "known_error": "It was 4% from the measured density (root mean square) in 45 oxide glasses and dense films.", "g_per_cm3": 3.87}, "thermal_conductivity": {"method": "Calculated by the harmonic theory of Allen and Feldman, in r²SCAN+rVV10 without spin, by our plane-wave PAW DFT code. That relaxed the cell's atoms again at its volume, to 0.003 eV/Å, and found its force constants by perturbation theory, at 500 eV and Γ. They were interpolated to 4×4×4 wavevectors, with the long-ranged forces of the Born charges. A mode's diffusivity sums its couplings to the others by the heat flux, and we gave that sum's delta function a Gaussian's standard deviation of 1.4 meV, which is four spacings of the lower half of the modes. The modes have Bose–Einstein statistics, and the structure is frozen at every temperature. Anharmonicity, the long free paths of sound waves, any electrons' heat and a film's interfaces are left out.", "known_error": "It usually reads low, and it failed its check on films. For about 55 bulk oxide glasses at room temperature, it gave a median 0.8 of the measured value, and 0.65 to 1.1 for eight in ten. About a quarter of those were measured as diffusivities, which we multiplied by our own heat capacities. For 19 oxide and nitride films the median was 0.8 too, but that range was 0.5 to 1.6, and it predicted the changes between one laboratory's films no better than assuming none. In–Zn and In–Ga–Zn oxides read 0.45 to 0.75, and no oxide of Hf or Zr could be checked. Other temperatures are nearly unchecked, and the cold values can be much lower still, as Si₃N₄'s was at 100 K.", "at_300_k_w_per_m_k": 0.706, "along_x_y_and_z_at_300_k_w_per_m_k": [0.636, 0.71, 0.773], "by_temperature_w_per_m_k": {"100 K": 0.353, "150 K": 0.487, "200 K": 0.583, "250 K": 0.653, "300 K": 0.706, "400 K": 0.779, "500 K": 0.824, "600 K": 0.853}}, "dielectric_response": {"method": "Perturbation theory in r²SCAN+rVV10 by our DFT code, on a shifted 2×2×2 mesh, with the ions' part from the harmonic modes at Γ. One soft mode can dominate that part in a cell.", "known_error": "These weren't themselves checked against measurements. In 356 oxide cells both constants were a median 2% above those of a method in VASP, whose static constant erred by about 25% against measured oxides. That one was 1.6 to 1.8 times too high for five of nine films with much La or Zr, and only 0.4 to 0.6 of the four highest measured constants, those of Nb₂O₅, SrTa₂O₆, LaLuO₃ and a bismuth borate.", "electronic_dielectric_constant": 3.19, "static_dielectric_constant": 11.0, "mean_born_charges_e": {"Al": 2.82, "La": 3.95, "N": -2.31, "O": -1.97, "Si": 3.19}}, "run_times": ["r²SCAN+rVV10 relaxation, perturbation theory with a field and Allen–Feldman sums in our DFT code (99 atoms): 518 s on 16 vCPUs (AMD EPYC)."]}